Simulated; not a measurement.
{"formula": "V2O3", "space_group": "C2/c", "property": "core-level binding energy in X-ray photoemission", "of": {"line": "O 1s"}, "method": {"name": "HSE06 without the valence electrons' spin–orbit coupling, with a core electron taken out of one atom in a supercell of 80 atoms, and the valence electrons relaxed (ΔSCF)", "program": "dft", "known_error": "In our tests without moments, this calculation in HSE06 missed 25 measured lines of B to Ti by 0.45 eV on average, mostly on the low side."}, "notes": ["The spins were started in the crystal's antiferromagnetic order, but without its U.", "Counted from the valence band's top, an energy tells as much of that top as of the atom's charge, and a spectrum that is counted from the Fermi level would lie higher.", "The sites of O are numbered as the structure lists them, and a value without a site is the mean over its atoms.", "The energies are the calculation's own, with no measured line to set their scale. In the supercell, the DFT code's search for a lower state of the electrons was off. Satellites, vibrations and surfaces are left out.", "The remaining notes are on the crystal's structure and ground state.", "In our tests on oxides, the gap in r²SCAN with a U missed measured ones by 0.5 eV on average, and was about as often too wide as too narrow.", "r²SCAN+U can choose the wrong magnetic order, or give one to a crystal that really has none."], "caution": "The crystal's structure or ground state is in some doubt; see the notes after the results.", "structure": {"cell": {"a": 8.631, "b": 5.074, "c": 5.545, "beta": 123.34}, "sites": [["V", "8f", 0.0955, 0.2469, 0.0482], ["O", "4e", 0, 0.0696, 0.25], ["O", "8f", 0.1527, 0.4, 0.7579]], "relaxed_in": "r²SCAN+U (U = 1 eV on V)", "starting_structure": "a measured one from the Crystallography Open Database"}, "values": {"binding_energy_from_the_valence_band_top_eV": 528.29, "binding_energy_from_the_valence_band_top_by_site_eV": {"O1": 528.33, "O2": 528.27}, "counted_from": "the valence band's top"}, "ground_state": {"method": "r²SCAN+U", "program": "dft", "energy_above_hull_meV_per_atom": 0, "magnetic_order": "antiferromagnetic"}, "notes_on_the_results": {"notes": ["The same calculation in plain r²SCAN gives a mean of 530.08 eV. Part of that difference is the core's own, and alike in all of the element's crystals.", "The hole leaves the supercell charged. The DFT code adds 0.26 eV for its periodic images, with the electrons' permittivity of 7.1 to 9.8 that it gives in PBEsol+U.", "The remaining notes are on the crystal's structure and ground state.", "Against the structure on which the magnetic orders were first compared, the lowest one's relaxation strains the crystal by up to 2.5% and shifts atoms by up to 0.07 Å."]}, "run_times": {"this_property": ["HSE06 single point (20 atoms, 32 k-points, spin-polarised): 3.8 min on 16 vCPUs (AMD EPYC).", "PBEsol+U DFPT permittivity and Born charges with their ground state (20 atoms, 160 k-points, 640-point k-mesh for the field's response in a reduced basis, spin-polarised): 3.9 min on 32 vCPUs (AMD EPYC).", "pydefect, image-charge correction: 1 s on 4 vCPUs (Intel Xeon).", "HSE06 ΔSCF core-level binding energy from a ground state and a core-hole run, 2 runs (80 atoms, 2×2×2 k-mesh, spin-polarised): 85 to 92 min each on 32 vCPUs.", "r²SCAN+U single point (20 atoms, 32 k-points, spin-polarised): 7 s on 4 vCPUs (AMD EPYC).", "r²SCAN single point (20 atoms, 32 k-points, spin-polarised): 15 s on 4 vCPUs (AMD EPYC).", "r²SCAN ΔSCF core-level binding energy from a ground state and a core-hole run, 2 runs (80 atoms, 2×2×2 k-mesh, spin-polarised): 1.7 to 2.3 min each on 16 vCPUs (AMD EPYC).", "Together these used 99 vCPU-hours."]}}